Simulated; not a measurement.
{"formula": "YMgPt2Ga2", "space_group": "P-3m1", "property": "relaxed structure and formation energy", "method": {"name": "r²SCAN", "program": "our DFT code", "known_error": "On alloys and other crystals with few anions or none in our tests, it missed measured formation enthalpies by 0.05 eV per atom and volumes by 1.5% on average. Its competing phases and elements may have used any of our builds. Put on one zero, their energies agreed within 0.13 meV per atom in nine of ten, but about one magnetic run in fifty ended in another state."}, "notes": ["A learned potential took the relaxation's first steps, and DFT finished it. No distortion of lower symmetry was looked for, except any that an order of spins or orbitals brings, so the crystal may be unstable against one.", "The values with spin–orbit coupling rest on a further run, with no atom moved. All the others leave it out. In our tests on six compounds, our DFT code and VASP differed by 0.01 eV per atom on average in the coupling's effect on the formation energy.", "The hull is built from a list of measured and predicted phases of these elements, in the same method. Most of those were relaxed by a learned potential and then loosely by DFT, which in a few left the potential's cell as it was.", "In our tests the cohesive energies of 22 transition metals missed by 0.4 eV per atom on average, and a compound carries its elements' errors in proportion.", "The states at the Fermi level are averaged over about 0.1 eV.", "The formation energy is relative to hcp Y (ferromagnetic in r²SCAN, unlike the real metal; the moments lower that metal by about 40 meV per Y atom), hcp Mg, fcc Pt and α-Ga.", "Our list of phases has no other structure of this formula, so none was compared."], "values": {"formation_energy_eV_per_atom": -0.982, "energy_above_hull_meV_per_atom": 10, "cohesive_energy_eV_per_atom": 4.79, "band_gap_eV": 0.0, "states_at_fermi_level_per_eV_per_atom": 0.43, "unenhanced_sommerfeld_coefficient_mJ_per_K2_per_mol_of_atoms": 1.02, "density_g_per_cm3": 9.79, "volume_Å3_per_atom": 18.18, "magnetic_order": "none", "formation_energy_with_spin_orbit_eV_per_atom": -0.966, "band_gap_with_spin_orbit_eV": 0.0, "states_at_fermi_level_with_spin_orbit_per_eV_per_atom": 0.44, "dimensions_of_bonding": 3, "is_polar": false, "nearest_neighbours_Å": {"Pt–Ga": 2.52, "Mg–Ga": 2.86, "Y–Pt": 3.14}, "neighbours": {"Y": "6 Pt at 3.14 Å, 6 Ga at 3.18 Å and 2 Mg at 3.31 Å", "Mg": "6 Ga at 2.86 Å, 6 Pt at 2.90 Å and 2 Y at 3.31 Å", "Pt": "4 Ga (3 at 2.52 and 1 at 2.81 Å), 3 Mg at 2.90 Å and 3 Y at 3.14 Å", "Ga": "4 Pt (3 at 2.52 and 1 at 2.81 Å), 3 Mg at 2.86 Å and 3 Y at 3.18 Å"}, "shortest_distances_of_other_pairs_Å": {"Ga–Ga": 3.71, "Pt–Pt": 3.83}, "lowest_mixture_of_other_formulas": [{"formula": "MgPtGa", "space_group": "Pnma", "share_of_atoms": 0.5, "formation_energy_eV_per_atom": -0.782, "structure_is_by_analogy": true}, {"formula": "YPtGa", "space_group": "Pnma", "share_of_atoms": 0.5, "formation_energy_eV_per_atom": -1.203, "structure_is_from": "the Materials Project"}], "energy_above_that_mixture_meV_per_atom": 10}, "structure": {"cell": {"a": 4.36, "c": 6.625}, "sites": [["Y", "1a", 0, 0, 0], ["Mg", "1b", 0, 0, 0.5], ["Pt", "2d", "1/3", "2/3", 0.2822], ["Ga", "2d", "1/3", "2/3", 0.7061]], "relaxed_in": "r²SCAN", "before_relaxation": {"source": "a calculated one from the Alexandria database", "space_group": "P-3m1", "cell": {"a": 4.413, "c": 6.572}, "sites": [["Y", "1a", 0, 0, 0], ["Mg", "1b", 0, 0, 0.5], ["Pt", "2d", "1/3", "2/3", 0.278], ["Ga", "2d", "1/3", "2/3", 0.7092]]}}, "notes_on_the_results": {"notes": ["No lower state came from starting with parallel spins."]}, "run_times": {"relaxation_and_ground_state": ["The learned potential PET-MAD, first guess at the structure, which DFT may not use (6 atoms): 11 s on 4 vCPUs (AMD EPYC).", "Our DFT code, r²SCAN single point, 5 runs (6 atoms): from 7 s (384 k-points, light settings) to 13 s (972 k-points) on 4 vCPUs (AMD EPYC), summing to 49 s.", "Our DFT code, r²SCAN relaxation (6 atoms, 450 k-points, 5 steps): 15 s on 4 vCPUs (AMD EPYC).", "Our DFT code, r²SCAN relaxation (6 atoms, 972 k-points, 5 steps): 13 s on 16 vCPUs (AMD EPYC).", "Our DFT code, r²SCAN single point with band energies (6 atoms, 450 k-points, bands at 254 k-points): 19 s on 4 vCPUs (AMD EPYC).", "Our DFT code, r²SCAN single point with density of states (6 atoms, 240 k-points, 1,920-point k-mesh for the density of states): 10 s on 4 vCPUs (AMD EPYC).", "Our DFT code, r²SCAN+SOC single point with density of states (6 atoms, 240 k-points, 1,920-point k-mesh for the density of states): 22 s on 16 vCPUs (AMD EPYC).", "Together these used 16 vCPU-minutes."]}}